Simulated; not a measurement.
{"fragment": "CH2CCHCC", "formula": "C5H3", "face": "η₂-CuAl(001)", "about": "Part of a network of reactions for the thermal atomic layer deposition of CuAl on itself. The slab was cut from the crystal at rev-vdW-DF2's lattice (a = 12.064, b = 4.085, c = 6.914 Å), and is 11.3 Å thick, with its lowest 70% of atoms held and Al and Cu outermost. That cell is monoclinic, with β = 124.9°. In rev-vdW-DF2 it had the lowest surface energy of 43 endings of 6 low-index faces that aren't polar, each in its smallest cell, at chemical potentials midway between those of the film's equilibria with its two neighbouring solids. In rev-vdW-DF2's tests of this slab with Cl, CO and an adatom, a finer k-mesh than the energies' moved an energy of adsorption by up to 0.02 eV (1.6%), a wider cell (where the site was the same) by 0.01 eV (1.1%), and more held layers by 0.05 eV (3.6%), where the percentages are of those energies' mean size. The film is taken to be this form of the crystal, though it may grow in another, or be amorphous.", "method": "Plane-wave PAW DFT. rev-vdW-DF2 made the structures and vibrations, from starts that learned potentials proposed, and r²SCAN+rVV10, optB88-vdW and RPBE are single points on those structures. optB88-vdW is close kin to rev-vdW-DF2, so their agreement shows little, and RPBE has no dispersion, so it binds large fragments too weakly. A star marks what is adsorbed. Each fragment is alone in its cell on a clean face, where a film that grows is crowded and rough. Energies are electronic, with no zero-point energy unless they say so. The slab is Al60Cu55, with its lowest 80 atoms held, in a cell of 1.23 nm² by 27.5 Å, with a dipole correction. Its k-mesh is 2×2 shifted for structures and 3×3 shifted for energies, which are extrapolated from a Gaussian smearing of 0.2 eV. Each energy had a search for lower electronic states. rev-vdW-DF2's also tested for a magnet, and the other methods have spin only where it found one. Free molecules and solids were relaxed in rev-vdW-DF2 too, in cells and meshes of their own, and each method has one cutoff for them and the slab. Atoms count as bonded within 1.22 times the sum of their covalent radii plus 0.1 Å, and hollows of different stacking aren't told apart. Wavenumbers are with the slab held still, so by the reduced mass the stretch of a bond to one of its atoms is too low, by up to about half where that atom is much the lighter.", "search": "The learned potential PET-MAD relaxed 112 starts, which were made by docking it at random sites. It then tried 96 changes to the lowest. Another learned potential relaxed 144 more starts. DFT relaxed 5 of the proposed structures.", "known_errors": ["Against 9 binding energies of H, O and small molecules on Ru, Rh and Ir, derived from measurements, the mean absolute error was 0.33 eV (29% of the mean size) in rev-vdW-DF2, 0.49 (43%) in r²SCAN+rVV10, 0.33 (29%) in optB88-vdW and 0.29 (25%) in RPBE. In rev-vdW-DF2, all of them were too strong. RPBE's error is mostly that of NH₃ and two alkanes, which it binds too weakly or not at all. In rev-vdW-DF2, 7 differences between them of over 0.2 eV (0.61 on average) were 25% off, and 100% had the right sign. So rev-vdW-DF2 missed our pass mark (0.2 eV and 25%, with differences under 50% off and 85% right in sign). Trends between faces are barely tested. No measured case had a halogen, a precursor or a large ligand, or was on Mo or a compound.", "A random 75 early fragments were searched again, about three times as hard and from another seed. In rev-vdW-DF2 that found a state over 0.1 eV lower (3% of a mean formation energy) in 6 of them, by at most 0.8 eV. The larger ones among them had had about 50 to 65 starts on PET-MAD, where later ones have 112."], "first_starts_that_became_something_else_on_PET-MAD": {"cyclo[C(CH2)CCCH]*": 2}, "formation_energy_eV": {"reaction": "5 CH4(g) → CH2CCHCC* + 8.5 H2(g)", "rev-vdW-DF2": 6.68, "r²SCAN+rVV10": 7.61, "optB88-vdW": 6.39, "RPBE": 8.01, "range": "1.62 eV, 23% of their mean size (1.22 eV without RPBE)", "signs": "agree"}, "in_rev-vdW-DF2": {"bonded": "C to 2 Al; C to 1 Al (×3)", "bonds_to_the_slab_Å": {"C1–Al(s)": [1.99, 2.3], "C2–Al(s)": [2.34], "C5–Al(s)": [2.05], "C6–Al(s)": [2.09]}, "own_bonds_Å": {"C1–C2": 1.26, "C2–C3": 1.41, "C3–H4": 1.1, "C3–C5": 1.39, "C5–C6": 1.46, "C6–H7": 1.1, "C6–H8": 1.1}, "bader_charge_e": -2.36, "bader_charges_e": {"C1": -0.73, "C2": -0.53, "C3": 0.01, "H4": 0.03, "C5": -0.58, "C6": -0.55, "H7": 0.0, "H8": -0.01}, "work_function_eV": {"clean": 4.09, "with_it": 4.31}, "largest_move_of_a_slab_atom_Å": 0.53, "poses_and_their_eV_above_it_on_the_structures_mesh": [["C to 2 Al; C to 1 Al (×3)", 0.0], ["C to 1 Al and 1 Cu; C to 1 Al (×2)", 0.29], ["C to 2 Al and 2 Cu; C to 1 Al (×3)", 0.46], ["C to 2 Al and 2 Cu; C to 1 Al and 1 Cu; C to 1 Al (×2)", 0.56], ["C to 2 Al and 2 Cu; C to 1 Al and 1 Cu; C to 1 Al (×3)", 0.75]], "structure_Å": "C1 0.00 0.00 1.51; C2 1.08 -0.18 2.13; C3 2.36 -0.59 2.54; H4 2.88 -0.01 3.31; C5 2.98 -1.63 1.87; C6 4.41 -1.86 2.06; H7 4.86 -1.34 2.92; H8 4.71 -2.92 2.04; Al(s) 1.60 0.90 0.12; Al(s) -1.44 -0.48 0.23; Al(s) 2.06 -2.55 0.28; Al(s) 5.18 -1.15 0.25"}, "run_times": ["a search for a fragment's poses with the learned potential PET-MAD (123 atoms): 807 s on 16 vCPUs (Intel Xeon).", "relaxations with a learned potential, and not DFT (123 atoms): 14 s on one shared H100.", "rev-vdW-DF2 relaxation of a slab, 6 runs (115 to 123 atoms): 109 to 225 s each on 16 vCPUs (AMD EPYC, Intel Xeon).", "rev-vdW-DF2 single point on a slab, with a search for lower electronic states, 3 runs (115 to 123 atoms): 61 to 696 s each on 16 vCPUs (AMD EPYC, Intel Xeon).", "r²SCAN+rVV10 single point on a slab, with a search for lower electronic states, 2 runs (115 to 123 atoms): 171 to 328 s each on 16 vCPUs (AMD EPYC, Intel Xeon).", "optB88-vdW single point on a slab, with a search for lower electronic states, 2 runs (115 to 123 atoms): 215 to 266 s each on 16 vCPUs (Intel Xeon).", "RPBE single point on a slab, with a search for lower electronic states, 2 runs (115 to 123 atoms): 43 to 57 s each on 16 vCPUs (AMD EPYC).", "rev-vdW-DF2 force constants of an adsorbate by finite differences in the DFT code, 2 runs (123 atoms): 471 to 631 s each on 16 vCPUs (AMD EPYC)."]}